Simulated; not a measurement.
{"formula": "MnGeO3", "space_group": "C2/c", "property": "infrared spectrum", "method": {"name": "r²SCAN+U (U = 1.7 eV on Mn), from the harmonic vibrations at Γ and the Born charges, with those charges from Berry phases, and with the electronic permittivity in HSE06", "program": "dft", "known_error": "In our tests of r²SCAN on 200 measured infrared and Raman lines of 41 crystals, half of the frequencies were within 1.6% and nine in ten within 7%, soft ones worst, but no intensity was compared with a measurement; none of those tests was on a magnet."}, "notes": ["In our tests HSE06's electronic permittivity was 5% below the measured one in MnO, and 7 to 25% below PBEsol+U's in four oxides.", "By symmetry, the optical modes are 14Ag + 16Bg, seen in Raman spectra alone; and 13Au + 14Bu, seen in infrared spectra alone.", "Only a few kinds of bond are examined in naming a mode's motion, so it may also stretch others.", "The lines are at their harmonic, transverse frequencies. Stability away from Γ wasn't calculated. Intensities are areas, averaged over directions and for a mole of the formula as it's written. A relative one has the largest as 100, and is null where symmetry forbids the line. Brackets give the direction of the field that is absorbed. Only the main shares of the kinetic energy are given.", "The remaining notes are on the crystal's structure and ground state.", "In our tests on oxides of divalent Mn or Ni, the gap in r²SCAN with a U was mostly too narrow, by up to 1.8 eV.", "r²SCAN+U can choose the wrong magnetic order, or give one to a crystal that really has none."], "structure": {"cell": {"a": 9.942, "b": 9.283, "c": 5.272, "beta": 101.61}, "sites": [["Mn", "4e", 0, 0.0955, 0.25], ["Mn", "4e", 0, 0.7239, 0.25], ["Ge", "8f", 0.2018, 0.4082, 0.2823], ["O", "8f", 0.1194, 0.0918, 0.6421], ["O", "8f", 0.1198, 0.2617, 0.1233], ["O", "8f", 0.1434, 0.4376, 0.5807]], "relaxed_in": "r²SCAN+U (U = 1.7 eV on Mn)", "starting_structure": "a calculated one from the Materials Project"}, "values": {"infrared_active_lines": 27, "strongest_line_cm-1": 732, "its_intensity_km_per_mol": 553, "total_intensity_km_per_mol": 2993, "highest_polar_longitudinal_frequency_cm-1": 869, "lines": [{"frequency_cm-1": 87, "symmetry": "Bg", "relative_intensity": null, "raman_active": true, "kinetic_energy": "Ge 48%, Mn 36%, O 16%"}, {"frequency_cm-1": 102, "symmetry": "Ag", "relative_intensity": null, "raman_active": true, "kinetic_energy": "Ge 72%, O 26%"}, {"frequency_cm-1": 122, "symmetry": "Ag", "relative_intensity": null, "raman_active": true, "kinetic_energy": "Mn 60%, Ge 27%"}, {"frequency_cm-1": 122, "symmetry": "Bu (⊥ b)", "relative_intensity": 1, "raman_active": false, "kinetic_energy": "Mn 80%"}, {"frequency_cm-1": 126, "symmetry": "Bg", "relative_intensity": null, "raman_active": true, "kinetic_energy": "Mn 82%"}, {"frequency_cm-1": 140, "symmetry": "Bg", "relative_intensity": null, "raman_active": true, "kinetic_energy": "Mn 67%, O 18%, Ge 16%"}, {"frequency_cm-1": 141, "symmetry": "Ag", "relative_intensity": null, "raman_active": true, "kinetic_energy": "Mn 45%, Ge 34%, O 21%"}, {"frequency_cm-1": 146, "symmetry": "Bu (⊥ b)", "relative_intensity": 3, "raman_active": false, "kinetic_energy": "Mn 54%, Ge 30%, O 16%"}, {"frequency_cm-1": 152, "symmetry": "Bg", "relative_intensity": null, "raman_active": true, "kinetic_energy": "O 46%, Mn 39%"}, {"frequency_cm-1": 157, "symmetry": "Au (∥ b)", "relative_intensity": 4, "raman_active": false, "kinetic_energy": "Mn 39%, Ge 34%, O 27%"}, {"frequency_cm-1": 162, "symmetry": "Au (∥ b)", "relative_intensity": 11, "raman_active": false, "kinetic_energy": "Mn 74%, Ge 16%"}, {"frequency_cm-1": 182, "symmetry": "Bg", "relative_intensity": null, "raman_active": true, "kinetic_energy": "Mn 55%, Ge 30%, O 15%"}, {"frequency_cm-1": 186, "symmetry": "Bu (⊥ b)", "relative_intensity": 14, "raman_active": false, "kinetic_energy": "O 54%, Mn 27%, Ge 19%"}, {"frequency_cm-1": 204, "symmetry": "Bu (⊥ b)", "relative_intensity": 22, "raman_active": false, "kinetic_energy": "O 55%, Mn 37%"}, {"frequency_cm-1": 208, "symmetry": "Ag", "relative_intensity": null, "raman_active": true, "kinetic_energy": "Mn 42%, Ge 33%, O 26%"}, {"frequency_cm-1": 217, "symmetry": "Bu (⊥ b)", "relative_intensity": 0, "raman_active": false, "kinetic_energy": "Mn 53%, Ge 33%"}, {"frequency_cm-1": 228, "symmetry": "Ag", "relative_intensity": null, "raman_active": true, "kinetic_energy": "O 57%, Mn 26%, Ge 17%"}, {"frequency_cm-1": 236, "symmetry": "Bg", "relative_intensity": null, "raman_active": true, "kinetic_energy": "Ge 37%, O 35%, Mn 27%"}, {"frequency_cm-1": 239, "symmetry": "Au (∥ b)", "relative_intensity": 0, "raman_active": false, "kinetic_energy": "O 69%, Ge 18%"}, {"frequency_cm-1": 247, "symmetry": "Bu (⊥ b)", "relative_intensity": 13, "raman_active": false, "kinetic_energy": "O 65%, Mn 22%"}, {"frequency_cm-1": 256, "symmetry": "Au (∥ b)", "relative_intensity": 5, "raman_active": false, "kinetic_energy": "O 37%, Ge 32%, Mn 31%"}, {"frequency_cm-1": 261, "symmetry": "Au (∥ b)", "relative_intensity": 0, "raman_active": false, "kinetic_energy": "O 48%, Ge 46%"}, {"frequency_cm-1": 265, "symmetry": "Bg", "relative_intensity": null, "raman_active": true, "kinetic_energy": "O 62%, Mn 19%, Ge 19%"}, {"frequency_cm-1": 271, "symmetry": "Bg", "relative_intensity": null, "raman_active": true, "kinetic_energy": "O 78%, Mn 20%"}, {"frequency_cm-1": 278, "symmetry": "Ag", "relative_intensity": null, "raman_active": true, "kinetic_energy": "O 52%, Ge 30%, Mn 18%"}, {"frequency_cm-1": 298, "symmetry": "Au (∥ b)", "relative_intensity": 0, "raman_active": false, "kinetic_energy": "O 81%, Ge 18%"}, {"frequency_cm-1": 298, "symmetry": "Bu (⊥ b)", "relative_intensity": 3, "raman_active": false, "kinetic_energy": "O 60%, Mn 24%, Ge 16%"}, {"frequency_cm-1": 301, "symmetry": "Ag", "relative_intensity": null, "raman_active": true, "kinetic_energy": "O 98%"}, {"frequency_cm-1": 310, "symmetry": "Bg", "relative_intensity": null, "raman_active": true, "kinetic_energy": "O 39%, Ge 32%, Mn 29%"}, {"frequency_cm-1": 329, "symmetry": "Bu (⊥ b)", "relative_intensity": 52, "raman_active": false, "kinetic_energy": "O 78%, Mn 18%"}, {"frequency_cm-1": 342, "symmetry": "Au (∥ b)", "relative_intensity": 61, "raman_active": false, "kinetic_energy": "O 81%, Ge 17%"}, {"frequency_cm-1": 345, "symmetry": "Ag", "relative_intensity": null, "raman_active": true, "kinetic_energy": "O 86%"}, {"frequency_cm-1": 356, "symmetry": "Bu (⊥ b)", "relative_intensity": 28, "raman_active": false, "kinetic_energy": "O 78%"}, {"frequency_cm-1": 371, "symmetry": "Ag", "relative_intensity": null, "raman_active": true, "kinetic_energy": "O 86%"}, {"frequency_cm-1": 372, "symmetry": "Bg", "relative_intensity": null, "raman_active": true, "kinetic_energy": "O 91%"}, {"frequency_cm-1": 387, "symmetry": "Au (∥ b)", "relative_intensity": 8, "raman_active": false, "kinetic_energy": "O 69%, Ge 29%"}, {"frequency_cm-1": 395, "symmetry": "Bg", "relative_intensity": null, "raman_active": true, "kinetic_energy": "O 65%, Ge 19%, Mn 16%"}, {"frequency_cm-1": 408, "symmetry": "Bu (⊥ b)", "relative_intensity": 18, "raman_active": false, "kinetic_energy": "O 74%"}, {"frequency_cm-1": 423, "symmetry": "Ag", "relative_intensity": null, "raman_active": true, "kinetic_energy": "O 90%"}, {"frequency_cm-1": 433, "symmetry": "Bg", "relative_intensity": null, "raman_active": true, "kinetic_energy": "O 86%"}, {"frequency_cm-1": 435, "symmetry": "Au (∥ b)", "relative_intensity": 1, "raman_active": false, "kinetic_energy": "O 99%"}, {"frequency_cm-1": 510, "symmetry": "Bu (⊥ b)", "relative_intensity": 40, "raman_active": false, "kinetic_energy": "O 78%, Ge 21%", "motion": "stretches Ge–O"}, {"frequency_cm-1": 534, "symmetry": "Ag", "relative_intensity": null, "raman_active": true, "kinetic_energy": "O 82%, Ge 16%"}, {"frequency_cm-1": 549, "symmetry": "Bg", "relative_intensity": null, "raman_active": true, "kinetic_energy": "O 75%, Ge 24%", "motion": "stretches Ge–O"}, {"frequency_cm-1": 556, "symmetry": "Au (∥ b)", "relative_intensity": 10, "raman_active": false, "kinetic_energy": "O 83%, Ge 17%", "motion": "stretches Ge–O"}, {"frequency_cm-1": 691, "symmetry": "Ag", "relative_intensity": null, "raman_active": true, "kinetic_energy": "O 91%", "motion": "stretches Ge–O"}, {"frequency_cm-1": 692, "symmetry": "Bu (⊥ b)", "relative_intensity": 60, "raman_active": false, "kinetic_energy": "O 91%", "motion": "stretches Ge–O"}, {"frequency_cm-1": 705, "symmetry": "Bg", "relative_intensity": null, "raman_active": true, "kinetic_energy": "O 86%", "motion": "stretches Ge–O"}, {"frequency_cm-1": 711, "symmetry": "Au (∥ b)", "relative_intensity": 33, "raman_active": false, "kinetic_energy": "O 88%", "motion": "stretches Ge–O"}, {"frequency_cm-1": 732, "symmetry": "Bu (⊥ b)", "relative_intensity": 100, "raman_active": false, "kinetic_energy": "O 83%, Ge 17%", "motion": "stretches Ge–O"}, {"frequency_cm-1": 767, "symmetry": "Bg", "relative_intensity": null, "raman_active": true, "kinetic_energy": "O 89%", "motion": "stretches Ge–O"}, {"frequency_cm-1": 771, "symmetry": "Ag", "relative_intensity": null, "raman_active": true, "kinetic_energy": "O 80%, Ge 19%", "motion": "stretches Ge–O"}, {"frequency_cm-1": 778, "symmetry": "Au (∥ b)", "relative_intensity": 10, "raman_active": false, "kinetic_energy": "O 96%", "motion": "stretches Ge–O"}, {"frequency_cm-1": 807, "symmetry": "Bg", "relative_intensity": null, "raman_active": true, "kinetic_energy": "O 91%", "motion": "stretches Ge–O"}, {"frequency_cm-1": 814, "symmetry": "Bu (⊥ b)", "relative_intensity": 20, "raman_active": false, "kinetic_energy": "O 88%", "motion": "stretches Ge–O"}, {"frequency_cm-1": 816, "symmetry": "Ag", "relative_intensity": null, "raman_active": true, "kinetic_energy": "O 91%", "motion": "stretches Ge–O"}, {"frequency_cm-1": 823, "symmetry": "Au (∥ b)", "relative_intensity": 24, "raman_active": false, "kinetic_energy": "O 85%, Ge 15%", "motion": "stretches Ge–O"}]}, "ground_state": {"method": "r²SCAN+U", "program": "dft", "energy_above_hull_meV_per_atom": 0, "magnetic_order": "antiferromagnetic"}, "notes_on_the_results": {"notes": ["The Born charges, as means over directions and each element's atoms, are 2.50 for Mn, 3.31 for Ge and −1.94 for O. A line's dipole needn't follow from the mean Born charges, since their principal values run from −2.86 to −1.25 for O."]}, "run_times": {"this_property": ["r²SCAN+U finite-difference Γ-point phonons with their ground state (20 atoms, 75 k-points, spin-polarised): 24 min on 16 vCPUs (AMD EPYC).", "r²SCAN+U single point with Berry-phase polarisation, 31 runs (20 atoms, 150 k-points, spin-polarised): 2.0 to 4.1 min each on 16 vCPUs, summing to 93 min.", "HSE06 single point (20 atoms, 24 k-points, spin-polarised): 53 s on 16 vCPUs (Intel Xeon).", "HSE06 DFPT permittivity and Born charges with their ground state (20 atoms, 24 k-points, spin-polarised): 22 min on 32 vCPUs (AMD EPYC).", "Together these used 43 vCPU-hours."]}}